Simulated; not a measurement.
{"formula": "Nb2B3", "space_group": "Cmcm", "property": "thermal expansion", "method": {"name": "the quasi-harmonic approximation to first order (Grüneisen's relation), by finite displacements in r²SCAN", "program": "The DFT code for the forces and stresses, with our own scripts for the phonons and their sums", "known_error": "In our test of r²SCAN on 24 metals, mostly elements, the mean coefficient near 300 K was typically 10% from the measured one, and nine in ten were within 27%, while along an axis r²SCAN and PBEsol differed by up to 7 × 10⁻⁶/K in seven metals, and by 17 in a layered one."}, "notes": ["The phonons are frozen waves at 4 special wavevectors, in supercells of up to 20 atoms, with the crystal pulled and pushed by up to 0.8%.", "The modes and the stiffness are kept as at 0 K, so above 300 K a real crystal's coefficient usually rises further than these do.", "The full quasi-harmonic approximation, which lets the crystal soften as it swells and here, as a simplification, takes each frequency as a straight line in the strain, is no surer than the first order.", "The middle third of the modes may mix unlike ones, so its mean frequency may be that of none of them.", "In our test, a finer set of wavevectors typically moved the Grüneisen parameter of a group of modes by under 0.1, but by up to 0.4, and its mean frequency by up to 6%.", "The listed modes are at the volume of 0 K, and their Grüneisen parameters are for pressure from all sides. A single mode's is less sure than a group's, above all at a low frequency.", "In a metal the axes are much less sure than their mean.", "Left out are defects, melting and other changes of phase, and any anharmonicity beyond the modes' shift with strain.", "A mean coefficient is over the directions, and at one temperature unless a range is named. The bulk moduli are Reuss's bound. Those at 0 and 300 K are the static lattice's at those temperatures' volumes, so they have only the softening that comes from swelling. The modes are grouped by frequency, and their Grüneisen parameters are weighted by heat capacity. Those, the thermal pressures and any compliances are at the volume of 0 K with zero-point motion, and the mean coefficient is the thermal pressure over three times the modulus there.", "Wavevectors q are in the reciprocal axes of the conventional cell. After ≡ comes the shortest equivalent one."], "structure": {"cell": {"a": 3.308, "b": 19.487, "c": 3.128}, "sites": [["Nb", "4c", 0, 0.0689, 0.25], ["Nb", "4c", 0, 0.7975, 0.25], ["B", "4c", 0, 0.3844, 0.25], ["B", "4c", 0, 0.477, 0.25], ["B", "4c", 0, 0.6652, 0.25]], "relaxed_in": "r²SCAN", "starting_structure": "a calculated one from the Materials Project"}, "values": {"mean_linear_expansion_at_300_K_1e-6_per_K": 5.5, "expansion_by_axis_at_300_K_1e-6_per_K": {"a": 7.8, "b": 4.3, "c": 4.4}, "thermal_pressure_by_axis_at_300_K_MPa_per_K": {"a": 5.2, "b": 4.2, "c": 4.3}, "compliances_at_0_K_per_TPa": {"S11": 2.46, "S22": 2.04, "S33": 1.96, "S12": -0.59, "S13": -0.56, "S23": -0.29}, "mean_linear_expansion_by_temperature_1e-6_per_K": {"100 K": 1.8, "200 K": 4.1, "300 K": 5.5, "400 K": 6.3, "500 K": 6.8, "700 K": 7.3, "1000 K": 7.6, "1300 K": 7.8}, "mean_linear_expansion_from_300_to_1000_K_1e-6_per_K": 7.0, "fully_quasi_harmonic_expansion_at_300_K_1e-6_per_K": 5.6, "mean_gruneisen_parameter_at_300_K": 1.63, "mean_frequency_by_third_of_the_modes_cm-1": {"lowest": 199, "middle": 457, "highest": 667}, "gruneisen_parameter_by_third_of_the_modes": {"lowest": 1.8, "middle": 1.5, "highest": 1.4}, "part_of_mean_expansion_by_third_of_the_modes_1e-6_per_K": {"lowest": 2.7, "middle": 1.7, "highest": 1.1}, "thermal_pressure_at_300_K_MPa_per_K": 4.6, "zero_point_swelling_percent_of_volume": 0.7, "volume_at_300_K_Å3_per_atom": 10.18, "density_at_300_K_g_per_cm3": 7.12, "static_bulk_modulus_GPa": 286, "bulk_modulus_at_0_K_GPa": 279, "bulk_modulus_at_300_K_GPa": 276, "heat_capacity_at_constant_pressure_at_300_K_J_per_K_mol_atoms": 17.5, "specific_heat_at_300_K_J_per_g_K": 0.4, "electrons_part_of_heat_capacity_J_per_K_mol_atoms": 0.2, "calculated_wavevectors": [{"at": "q = (1, 0, 0) ≡ (0, 1, 0)", "percent_of_zone": 25.0, "modes_as_cm-1_and_gruneisen_parameter": [[88, 1.3], [91, 1.4], [97, 1.2], [97, 1.6], [138, 1.9], [143, 1.4], [198, 2.15], [198, 1.77], [212, 1.76], [215, 1.57], [257, 1.8], [273, 1.8], [439, 1.69], [451, 1.73], [474, 1.41], [495, 1.91], [498, 1.67], [501, 1.19], [517, 1.43], [535, 1.56], [537, 1.53], [549, 1.43], [562, 1.37], [572, 1.43], [661, 1.26], [690, 1.7], [695, 1.72], [740, 1.56], [755, 1.62], [775, 1.48]]}, {"at": "q = (1/2, 1/2, 0)", "percent_of_zone": 25.0, "modes_as_cm-1_and_gruneisen_parameter": [[177, 2.85], [192, 2.06], [200, 2.49], [204, 1.91], [204, 1.84], [214, 1.56], [226, 1.52], [229, 1.58], [232, 1.45], [234, 1.61], [244, 1.64], [247, 1.81], [435, 1.78], [436, 1.49], [456, 1.86], [462, 1.36], [478, 1.2], [544, 1.55], [546, 1.48], [576, 1.47], [576, 1.48], [589, 1.13], [603, 1.2], [611, 1.18], [664, 1.24], [697, 1.68], [704, 1.66], [728, 1.56], [748, 1.68], [754, 1.5]]}, {"at": "q = (1, 0, 1/2) ≡ (0, 1, 1/2)", "percent_of_zone": 25.0, "modes_as_cm-1_and_gruneisen_parameter": [[198, 2.36], [198, 2.36], [203, 1.76], [203, 1.76], [212, 1.68], [212, 1.68], [219, 1.69], [219, 1.69], [240, 1.88], [240, 1.88], [277, 1.6], [277, 1.6], [479, 1.6], [479, 1.6], [517, 1.48], [517, 1.48], [535, 1.52], [535, 1.52], [544, 1.43], [544, 1.43], [544, 1.05], [544, 1.05], [653, 1.43], [653, 1.43], [677, 1.27], [677, 1.27], [720, 1.47], [720, 1.47], [745, 1.73], [745, 1.73]]}, {"at": "q = (1/2, 1/2, 1/2)", "percent_of_zone": 25.0, "modes_as_cm-1_and_gruneisen_parameter": [[187, 2.57], [187, 2.57], [217, 1.87], [217, 1.87], [231, 1.59], [231, 1.59], [239, 1.53], [239, 1.53], [242, 1.56], [242, 1.56], [269, 1.53], [269, 1.53], [482, 1.4], [482, 1.4], [529, 1.15], [529, 1.15], [554, 1.45], [554, 1.45], [574, 1.41], [574, 1.41], [603, 1.17], [603, 1.17], [631, 1.55], [631, 1.55], [667, 1.43], [667, 1.43], [703, 1.36], [703, 1.36], [738, 1.73], [738, 1.73]]}]}, "ground_state": {"method": "r²SCAN", "program": "dft", "energy_above_hull_meV_per_atom": 0, "magnetic_order": "none"}, "notes_on_the_results": {"notes": ["The wavevectors were chosen by the learned potentials PET-OMAD and PET-MAD, which give 5.6 and 5.2 × 10⁻⁶/K for the mean coefficient, on structures that the potentials relaxed and DFT didn't. To judge by them, this set may miss the mean coefficient by 0.1 × 10⁻⁶/K, and an axis by 0.6.", "No mode at these wavevectors has a negative Grüneisen parameter.", "In DFT the crystal has no imaginary mode at the wavevectors that were calculated for these numbers, near the volume that zero-point motion gives it. The electrons are smeared by 0.25 eV, which can hide an instability that comes from states near the Fermi level. The crystal is stable throughout the zone in the learned potentials PET-OMAD, PET-MAD and PET-OMat, on structures that the potentials relaxed and DFT didn't.", "A separate calculation of its harmonic spectrum, by frozen waves, found no imaginary mode at its own wavevectors."]}, "run_times": {"this_property": ["The learned potential PET-OMAD, relaxation, and quasi-harmonic phonons in supercells (10-atom unit cell): 2.9 min on 4 vCPUs (AMD EPYC).", "The learned potential PET-MAD, relaxation, and quasi-harmonic phonons in supercells (10-atom unit cell): 4.2 min on 4 vCPUs (AMD EPYC).", "The learned potential PET-OMat, relaxation, and quasi-harmonic phonons in supercells (10-atom unit cell): 2.9 min on 4 vCPUs (AMD EPYC).", "r²SCAN single point, 26 runs (10 atoms, 630 k-points): 16 to 21 s each on 4 vCPUs (AMD EPYC), summing to 8.5 min.", "r²SCAN single point, 168 runs (20 atoms): from 10 s to 23 s (both of those: 144 k-points) on 16 vCPUs (AMD EPYC), summing to 42 min.", "Together these used 12 vCPU-hours."]}}